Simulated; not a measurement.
{"formula": "TlBr", "space_group": "Pm-3m", "property": "the elastic constants, and the bulk, shear and Young's moduli", "method": {"name": "small strains, starting from the crystal as relaxed in r²SCAN", "program": "VASP 6.6.1", "run_in": "r²SCAN", "as_run": ["VASP strained the relaxed crystal, in r²SCAN."], "in_general": "The cell is strained slightly along each independent direction, its atoms are relaxed, and the elastic constants are read from the stresses, in the ground state's own method and magnetic order. The moduli are Hill's means for a dense polycrystal at 0 K. They say how a perfect crystal gives at first, and nothing of when it yields or breaks. Our DFT code, VASP or ABINIT gives the forces and stresses, and our own scripts fit the constants to them. Outside our DFT code they also relax the atoms, and they correct VASP's stress for its cutoff."}, "notes": ["VASP strained the relaxed crystal, in r²SCAN."], "values": {"bulk_modulus_in_GPa": 25, "shear_modulus_in_GPa": 10, "Young's_modulus_in_GPa": 27}, "structure": {"cell": {"a": 3.996}, "sites": [["Tl", "1a", 0, 0, 0], ["Br", "1b", 0.5, 0.5, 0.5]], "relaxed_in": "r²SCAN", "starting_structure": "a measured one from the Crystallography Open Database"}, "notes_on_the_results": {"notes": ["Elastic constants in GPa (atoms relaxed under strains of about 1%): C₁₁ = 42.4, C₁₂ = 15.8, C₄₄ = 8.6.", "A polycrystal, by Hill's mean: bulk modulus 24.7 GPa, shear modulus 10.2 GPa, Young's modulus 27.0 GPa, Poisson's ratio 0.32."]}, "run_times": {"this_calculation": ["The learned potential PET-OMat, finite-difference Hessian to precondition DFT's relaxation, 2 runs (2 atoms): 1 s each on 4 vCPUs (AMD EPYC).", "VASP, r²SCAN relaxation in a fixed cell for the elastic constants, 2 runs (2 atoms, 250 k-points, 1 step): 26 s each on 4 vCPUs (AMD EPYC).", "Together these used 3.6 vCPU-minutes."]}}